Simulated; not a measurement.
{"material": "amorphous SiO₂/largely crystalline HfO₂ with an oxide layer of 75% U and 25% Te", "family": "dipole layers between amorphous silica and largely crystalline hafnia", "design": {"dopant": "Te", "codopant": "U", "share": 75}, "added_cations_1e14_per_cm2": {"Te": 1.81, "U": 5.44}, "method": "Learned potentials made this structure. NEP89 quenched the two films, and PET-MAD relaxed them, and then, with every mass set to 25 u, melted the middle of the stack at 5000 K, held it at 3200 K for 4.5 ps, cooled it to 1400 K in 9 ps and then to 100 K, and relaxed it. r²SCAN at 500 eV (PAW, Γ point, dipole correction) then relaxed it for up to 12 steps, towards 0.12 eV/Å. Atoms tagged 0 stayed where the potentials put them, and those tagged 2 moved as one body. The undoped stacks' and crystalline oxides' values were calculated beforehand in the DFT code, with the same PAW files. A threshold shift is the vacuum step of a blank, which is the same stack with a layer of HfO₂, less this stack's.", "check_against_measurements": "This method missed its check: for six elements, differences between mean shifts were 0.32 V off, where 0.25 was allowed and predicting no change gives 0.44. That supports a large change's direction, and not its size. The other quantities are unchecked. No measured shift was compared for Te. No measured shift was compared for U.", "limits": "There is no silicon channel, gate metal or fixed charge, and the layer was put at the interface by hand. The potentials have no explicit long-range electrostatics. PET-MAD's energies favour large dipoles more than r²SCAN's do, so it probably exaggerates differences between layers. The slab's free faces can set its gap. The melt's height is fixed by an assumed volume for each oxide, which the added thickness mostly repeats.", "note": "This is one small glass. Its step scatters from glass to glass by 0.6 to 1.2 V, depending on the layer, so only the mean of many is a prediction. A state's shares are as the DFT code divides it among the atoms, and another division would give other shares.", "zero_of_the_shifts": "The blank only adds HfO₂ to HfO₂, which should shift nothing, yet its vacuum step lies 0.26 ± 0.05 V from that of the stack with no layer, for an unknown cause. So the zero of these shifts is unsure by about that much, and those from the blank were mostly more negative than the measured ones.", "threshold_shift_of_all_cells_V": {"mean": -0.305, "standard_error": 0.071, "cells": 121, "mean_from_the_stack_with_no_layer": -0.029}, "r2SCAN": {"vacuum_step_hafnia_less_silica_eV": -0.13, "slab_gap_eV": 0.645, "highest_filled_state_shares": {"O": 0.94, "Si": 0.01, "Hf": 0.04, "U": 0.0, "Te": 0.0}, "lowest_empty_state_shares": {"O": 0.12, "Si": 0.0, "Hf": 0.0, "U": 0.87, "Te": 0.0}, "threshold_shift_V": -1.266, "largest_force_left_eV_per_angstrom": 0.379, "dopants": {"Te": {"effective_coordination_number": 3.14, "oxygen_bond_angstrom": 1.908, "share_of_its_oxygens_on_Si": 0.71, "share_of_its_oxygens_on_Hf": 0.29}, "U": {"effective_coordination_number": 4.43, "oxygen_bond_angstrom": 2.018, "share_of_its_oxygens_on_Si": 0.36, "share_of_its_oxygens_on_Hf": 0.43}}, "Si_O_Si_bridges": 38, "oxygens_on_one_Si": 20, "O_O_bonds": 0}, "structure_from_the_learned_potentials": {"cell_angstrom": [10.5, 10.5, 30.0], "elements": "O O Si O Si O O O O O Si Si O O O O O O O Si O O Si O O O O O Si O O O O Si O Si O Si O O Si O O O Si O O O Si O Si Si Si Si Si O O O O O O O O O Si Si Si Si O Si O Si O O O Hf O O O O O O O Hf Hf O O O O O Hf Hf O O O O O O Hf Hf O O Hf O Hf O O Hf Hf O Hf Hf O O Hf O Hf O O Hf O O O O O O Hf O Hf O O Hf O O O Hf O Hf Hf O O Hf Hf O O U O U O O O O O O Te O O O O O U O O O U U U O O Te O O O O", "tags": "111011001000011111000100110010101011101010011011010000000011000001111111212212121112222111212211112111111221122112221222212122221122111211222112111111111111111111111111111111", "positions_angstrom": [[6.202, 5.829, 11.802], [10.216, 4.358, 9.362], [1.355, 0.696, 9.181], [2.556, 7.418, 8.566], [9.35, 9.093, 13.356], [8.308, 4.198, 12.077], [2.048, 0.667, 7.739], [3.734, 3.728, 5.806], [1.366, 9.634, 9.67], [0.396, 8.59, 7.522], [4.088, 7.032, 8.216], [5.14, 9.681, 6.687], [4.251, 5.845, 7.128], [6.119, 8.554, 12.991], [2.254, 1.509, 10.21], [0.395, 5.724, 11.717], [4.04, 10.458, 12.203], [6.447, 9.515, 15.41], [7.866, 5.01, 7.416], [4.957, 4.532, 6.49], [5.914, 10.472, 7.888], [6.391, 9.176, 10.189], [1.022, 4.642, 8.379], [4.654, 8.32, 7.426], [8.55, 1.935, 10.8], [8.348, 10.057, 12.484], [7.579, 8.41, 7.717], [7.849, 2.363, 8.156], [9.221, 2.848, 11.997], [9.134, 9.117, 5.645], [8.257, 10.487, 9.116], [1.551, 3.405, 7.467], [7.135, 4.405, 9.759], [1.189, 8.236, 8.87], [4.253, 1.458, 16.833], [0.69, 4.482, 10.725], [6.374, 6.839, 15.081], [7.139, 3.821, 8.236], [4.574, 4.985, 14.911], [9.204, 5.132, 5.274], [6.807, 8.275, 14.473], [6.347, 9.361, 5.611], [3.873, 10.435, 6.014], [1.984, 4.799, 9.719], [3.392, 8.056, 16.713], [7.524, 7.031, 5.53], [9.798, 7.674, 17.668], [10.379, 1.386, 8.976], [2.306, 0.413, 6.156], [8.421, 8.102, 14.241], [7.704, 5.474, 5.868], [7.001, 9.549, 8.712], [0.225, 5.644, 5.661], [2.143, 3.384, 5.926], [7.676, 8.526, 6.092], [5.615, 3.677, 7.707], [6.231, 4.824, 5.461], [2.024, 1.841, 5.422], [4.816, 6.596, 9.598], [10.165, 8.185, 12.281], [0.423, 7.21, 5.205], [0.58, 5.734, 7.255], [1.295, 9.807, 5.49], [1.266, 4.502, 5.096], [0.193, 8.676, 5.93], [3.5, 6.056, 14.356], [7.557, 5.23, 11.07], [8.789, 1.496, 9.224], [0.277, 3.184, 11.592], [7.92, 3.297, 17.494], [9.442, 2.802, 17.352], [10.041, 7.004, 11.195], [9.177, 6.805, 23.069], [3.891, 2.341, 14.306], [7.428, 9.557, 24.842], [5.68, 8.268, 24.463], [0.884, 5.458, 17.37], [2.182, 4.285, 22.879], [6.706, 7.459, 17.589], [3.931, 1.875, 24.901], [4.466, 9.147, 17.144], [2.212, 2.95, 18.444], [5.849, 5.577, 19.075], [9.184, 3.026, 24.467], [0.429, 0.441, 23.368], [5.685, 4.276, 22.882], [0.433, 1.875, 24.896], [9.299, 2.137, 13.428], [7.47, 2.98, 21.397], [7.43, 0.096, 21.293], [9.178, 8.269, 24.461], [9.146, 9.772, 20.586], [3.925, 9.559, 24.837], [7.429, 7.117, 24.889], [0.378, 0.125, 21.307], [0.2, 7.364, 9.779], [3.988, 0.353, 21.18], [0.314, 5.384, 21.108], [7.429, 5.686, 23.362], [5.997, 4.037, 20.692], [1.102, 8.375, 19.705], [5.497, 0.254, 18.91], [7.553, 7.012, 19.534], [10.485, 3.022, 19.937], [0.457, 1.888, 18.362], [3.926, 7.119, 24.888], [3.929, 4.314, 24.834], [4.231, 6.737, 19.742], [0.245, 6.624, 19.31], [0.425, 9.56, 24.833], [3.928, 5.688, 23.362], [6.454, 9.526, 17.456], [4.102, 5.358, 21.212], [7.433, 1.873, 24.904], [3.93, 0.441, 23.375], [0.431, 4.316, 24.83], [0.337, 1.466, 14.516], [5.683, 9.527, 22.884], [2.18, 6.807, 23.065], [5.684, 3.023, 24.469], [2.182, 1.555, 23.08], [6.994, 2.172, 16.559], [5.679, 6.801, 23.072], [3.709, 8.545, 20.265], [2.177, 9.531, 22.879], [9.182, 4.28, 22.879], [2.182, 3.027, 24.465], [5.682, 1.552, 23.087], [5.673, 9.702, 20.692], [4.436, 3.064, 19.894], [9.18, 1.556, 23.083], [7.431, 0.438, 23.376], [2.156, 0.443, 18.982], [3.153, 3.504, 11.912], [2.226, 2.343, 20.986], [2.178, 8.271, 24.458], [7.48, 9.159, 19.245], [2.142, 9.787, 20.648], [0.428, 5.69, 23.357], [7.434, 4.313, 24.837], [9.173, 9.53, 22.882], [8.975, 4.112, 20.703], [3.841, 1.504, 18.808], [0.43, 7.12, 24.884], [5.091, 3.955, 17.077], [2.189, 4.013, 20.423], [9.94, 0.165, 18.88], [10.37, 9.386, 16.988], [8.528, 9.908, 16.834], [0.89, 3.231, 15.407], [7.446, 3.406, 19.025], [5.594, 1.526, 10.971], [9.002, 5.545, 19.153], [8.512, 6.535, 10.894], [0.43, 5.042, 15.63], [3.733, 6.393, 12.755], [3.662, 7.448, 15.21], [9.239, 7.774, 20.438], [1.951, 5.59, 14.561], [0.626, 0.748, 16.498], [3.368, 1.726, 12.018], [10.262, 9.925, 14.395], [7.429, 5.588, 21.19], [5.92, 7.681, 20.549], [5.764, 5.725, 16.726], [6.444, 0.133, 11.939], [5.348, 2.34, 15.426], [1.839, 8.555, 16.812], [3.847, 6.754, 17.663], [4.961, 7.232, 11.511], [2.253, 5.76, 19.532], [7.599, 4.664, 16.621], [6.215, 1.301, 13.572], [1.7, 1.22, 13.229]]}, "structure_after_r2SCAN": {"cell_angstrom": [10.5, 10.5, 30.0], "elements": "O O Si O Si O O O O O Si Si O O O O O O O Si O O Si O O O O O Si O O O O Si O Si O Si O O Si O O O Si O O O Si O Si Si Si Si Si O O O O O O O O O Si Si Si Si O Si O Si O O O Hf O O O O O O O Hf Hf O O O O O Hf Hf O O O O O O Hf Hf O O Hf O Hf O O Hf Hf O Hf Hf O O Hf O Hf O O Hf O O O O O O Hf O Hf O O Hf O O O Hf O Hf Hf O O Hf Hf O O U O U O O O O O O Te O O O O O U O O O U U U O O Te O O O O", "tags": "111011001000011111000100110010101011101010011011010000000011000001111111212212121112222111212211112111111221122112221222212122221122111211222112111111111111111111111111111111", "positions_angstrom": [[6.166, 5.817, 11.761], [10.218, 4.317, 9.345], [1.347, 0.684, 9.179], [2.556, 7.418, 8.566], [9.366, 9.003, 13.23], [8.277, 4.176, 12.116], [2.048, 0.667, 7.739], [3.734, 3.728, 5.806], [1.357, 9.624, 9.678], [0.396, 8.59, 7.522], [4.088, 7.032, 8.216], [5.14, 9.681, 6.687], [4.251, 5.845, 7.128], [6.157, 8.565, 12.776], [2.244, 1.513, 10.2], [0.386, 5.671, 11.683], [4.179, 10.405, 12.104], [6.39, 9.473, 15.176], [7.866, 5.01, 7.416], [4.957, 4.532, 6.49], [5.914, 10.472, 7.888], [6.334, 9.068, 10.111], [1.022, 4.642, 8.379], [4.654, 8.32, 7.426], [8.536, 1.952, 10.81], [8.422, 9.994, 12.322], [7.579, 8.41, 7.717], [7.849, 2.363, 8.156], [9.208, 2.833, 12.032], [9.134, 9.117, 5.645], [8.174, 10.515, 9.252], [1.551, 3.405, 7.467], [7.144, 4.376, 9.765], [1.189, 8.236, 8.87], [4.406, 1.014, 16.73], [0.694, 4.424, 10.71], [6.308, 6.727, 14.754], [7.139, 3.821, 8.236], [4.34, 5.045, 14.74], [9.204, 5.132, 5.274], [6.777, 8.19, 14.261], [6.347, 9.361, 5.611], [3.873, 10.435, 6.014], [1.988, 4.773, 9.717], [3.452, 7.837, 16.408], [7.524, 7.031, 5.53], [9.841, 7.317, 17.296], [10.353, 1.332, 8.961], [2.306, 0.413, 6.156], [8.387, 8.007, 14.042], [7.704, 5.474, 5.868], [7.001, 9.549, 8.712], [0.225, 5.644, 5.661], [2.143, 3.384, 5.926], [7.676, 8.526, 6.092], [5.615, 3.677, 7.707], [6.231, 4.824, 5.461], [2.024, 1.841, 5.422], [4.808, 6.52, 9.57], [10.233, 8.133, 12.183], [0.423, 7.21, 5.205], [0.58, 5.734, 7.255], [1.295, 9.807, 5.49], [1.266, 4.502, 5.096], [0.193, 8.676, 5.93], [3.307, 6.09, 14.099], [7.536, 5.202, 11.086], [8.778, 1.517, 9.246], [0.256, 3.15, 11.588], [8.063, 2.907, 17.189], [9.61, 2.495, 17.018], [10.046, 6.939, 11.133], [9.255, 6.431, 22.711], [4.098, 1.942, 14.221], [7.506, 9.184, 24.485], [5.758, 7.895, 24.105], [0.979, 5.187, 17.112], [2.26, 3.911, 22.522], [6.753, 7.112, 17.22], [4.01, 1.501, 24.544], [4.536, 8.842, 16.978], [2.314, 2.629, 18.193], [5.906, 5.165, 18.607], [9.262, 2.652, 24.109], [0.507, 0.067, 23.011], [5.764, 3.903, 22.525], [0.511, 1.501, 24.538], [9.333, 2.071, 13.431], [7.559, 2.608, 21.075], [7.508, -0.305, 20.949], [9.256, 7.896, 24.104], [9.227, 9.348, 20.282], [4.003, 9.185, 24.479], [7.507, 6.743, 24.532], [0.45, -0.258, 20.955], [0.199, 7.307, 9.718], [4.068, -0.029, 20.754], [0.424, 5.018, 20.743], [7.507, 5.312, 23.005], [6.111, 3.685, 20.363], [1.085, 8.084, 19.253], [5.646, -0.112, 18.7], [7.657, 6.605, 19.128], [10.634, 2.627, 19.731], [0.598, 1.536, 18.131], [4.005, 6.745, 24.531], [4.007, 3.94, 24.477], [4.286, 6.352, 19.332], [0.339, 6.25, 18.934], [0.503, 9.186, 24.476], [4.006, 5.314, 23.005], [6.543, 9.197, 17.242], [4.198, 4.992, 20.832], [7.512, 1.499, 24.546], [4.008, 0.067, 23.017], [0.509, 3.942, 24.473], [0.409, 1.317, 14.423], [5.761, 9.154, 22.527], [2.258, 6.434, 22.707], [5.762, 2.649, 24.112], [2.26, 1.181, 22.723], [7.181, 1.59, 16.511], [5.757, 6.428, 22.715], [3.725, 8.077, 20.024], [2.255, 9.157, 22.521], [9.26, 3.906, 22.522], [2.26, 2.653, 24.107], [5.761, 1.178, 22.73], [5.778, 9.249, 20.399], [4.593, 2.761, 19.501], [9.258, 1.182, 22.725], [7.509, 0.064, 23.018], [2.178, 0.092, 18.722], [3.064, 3.409, 11.992], [2.513, 1.987, 20.638], [2.256, 7.897, 24.101], [7.596, 8.75, 18.942], [2.176, 9.354, 20.314], [0.507, 5.316, 23.0], [7.512, 3.94, 24.48], [9.252, 9.157, 22.525], [9.067, 3.729, 20.362], [3.94, 1.071, 18.782], [0.508, 6.746, 24.527], [5.17, 3.516, 16.516], [2.29, 3.684, 20.126], [9.967, -0.17, 18.554], [10.449, 9.077, 16.779], [8.584, 9.482, 16.529], [1.098, 3.108, 15.124], [7.623, 3.081, 18.721], [5.677, 1.448, 10.802], [9.119, 5.162, 18.766], [8.505, 6.492, 10.877], [0.398, 4.813, 15.415], [3.579, 6.25, 12.477], [3.572, 7.537, 14.8], [9.316, 7.357, 20.091], [1.748, 5.692, 14.361], [0.771, 0.469, 16.295], [3.422, 1.65, 11.988], [10.279, 9.791, 14.284], [7.517, 5.22, 20.793], [5.988, 7.26, 20.11], [5.79, 5.338, 16.312], [6.544, 0.061, 11.726], [5.572, 1.636, 15.31], [1.892, 8.267, 16.591], [3.928, 6.426, 17.192], [4.892, 7.18, 11.426], [2.347, 5.455, 19.185], [7.634, 4.15, 16.203], [6.506, 1.254, 13.38], [1.744, 1.033, 13.091]]}, "run_times": ["melt and quench of 2 cells with the learned potential PET-MAD, 64 runs (174 atoms): 2,227 to 6,177 s each on 4 vCPUs (AMD EPYC, Intel Xeon).", "r²SCAN relaxation, 127 runs (174 atoms): 573 to 6,241 s each on 16 vCPUs (AMD EPYC, Intel Xeon).", "HSE06 single point, 4 runs (174 atoms): 844 to 1,177 s each on 16 vCPUs (AMD EPYC)."]}